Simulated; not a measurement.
{"subject": "a clean grain boundary", "material": "Ta (bcc)", "boundary": "Σ43 (556)[1-10] symmetric tilt boundary", "method": "Plane-wave PAW DFT in our DFT code, at 0 K, without vibrations or spin–orbit coupling. The cell is a periodic bicrystal of 144 atoms, with two equivalent boundaries about 13 Å apart. r²SCAN relaxed its atoms (to 0.01 eV/Å, from a shaken start in place of the program's test for saddles) and its third vector, with the other two held at r²SCAN's bulk lattice. The boundary's energy is the bicrystal's excess over the perfect crystal, on the same k-points in the plane. The work of separation is the energy to part one boundary into two faces in the same repeat, so it has no plastic work and no larger reconstruction. The faces are as the cut leaves them, and may keep part of the boundary. r²SCAN relaxed the faces on a coarser mesh, and their energy is on the bicrystal's. The values in PBEsol and RPBE are single points on r²SCAN's structures, scaled evenly to each method's own bulk volume. The bicrystal's mesh has 32 k-points, a Gaussian smearing of 0.15 eV is extrapolated to none, and the smooth cutoff's middle is 450 eV in r²SCAN, 450 eV in PBEsol and 450 eV in RPBE. The search for lower electronic states was on for these energies.", "search": "Potentials only proposed the structures. 6,177 trials, many with annealing, varied the grains' slide and the boundary's number of atoms, in repeats of up to 2 coincidence cells. Most ran on the learned potential NEP89, and the learned potential PET-MAD ranked the best. The first two searches, which were independent, ended on the same energy. r²SCAN relaxed 10 candidates, and this is the lowest that ended soundly, or the simplest within 0.003 J/m² plus 0.7% of it. The cut is the weakest that the potential found among 127 flat and wavy ones, with the two weakest compared in r²SCAN.", "lab_check": "This sort missed its lab check, of clean boundaries in metals. The median of three of our higher-energy boundaries stood for a polycrystal. The energies were measured hot, and ours are at 0 K. Works of separation are unchecked.", "our_tests": "These are of samples from all our crystals. Of 62 boundaries searched again, about three times as long and from other seeds, 4 fell by 3 to 5% in energy and no other by over 1%. In 30, grains 1.7 times as thick changed the energy by 1.3% on average (at most 6.5%), and the excess volume by 0.03 Å (10% of its mean). Relaxing 13 again, with no symmetry and the program's own tolerances and test for saddles, left 12 within 0.5%, while one grain of the other transformed. On six, VASP's r²SCAN was within 3% of our DFT code's in the work of separation, and in the energy within 4%, or 0.003 J/m² for a twin of 0.02.", "doubts": ["Some of these results are doubtful; see the notes after them."], "geometry": {"relation": "The upper grain is the lower one turned by 180° about the boundary's normal.", "disorientation_deg": 60.8, "lower_grain's_directions": {"x": "[1-10]", "y": "[33-5]"}, "r²SCAN_lattice_constants_A": [3.305, 3.305, 3.305], "in_series": ["symmetric tilt about [1-10], at 99.4° (the tilt angle, which is 0° on (001))"]}, "boundary_energy_J_m2": {"r²SCAN": 1.361, "PBEsol": 1.422, "RPBE": 1.252}, "work_of_separation_J_m2": {"r²SCAN": 4.59, "PBEsol": 4.67, "RPBE": 3.94}, "agreement": "The methods agree on the sign of the boundary's energy, and span 12% of r²SCAN's value. The methods agree on the sign of the work of separation, and span 16% of r²SCAN's value.", "r²SCAN_plain_faces": {"about": "r²SCAN relaxed the perfect crystal's slab, 14 Å thick or more and in its smallest repeat, at the flat cut on this plane that the potential found weakest. Where the grains' planes differ, it's the mean of their two slabs. The work to those faces is the work of that cleaving less the boundary's energy.", "work_of_cleaving_the_perfect_crystal_J_m2": 5.94, "work_of_separation_to_those_faces_J_m2": 4.58}, "r²SCAN_form": {"about": "A bond joins atoms within 3.99 Å. An atom is disturbed if its nearest shells, of twelve or more atoms, lie, as a root mean square, over a tenth of the shortest bond from their places in either grain. A hole's radius is the distance from its middle to the nearest nucleus. Counts are for one boundary.", "excess_volume_A3_per_A2": 0.23, "repeat_in_coincidence_cells": 2, "repeat's_area_A2": 101.3, "the_boundary's_plane_is": "no mirror or glide plane", "disturbed_atoms_per_nm2": 40.5, "net_bonds_missing_per_nm2": 3.9, "bonds_cut_in_separation_per_nm2": 59.2, "shortest_distances_A": {"bicrystal": {"Ta–Ta": 2.61}, "bulk": {"Ta–Ta": 2.86}}, "roomiest_hole's_radius_A": {"bicrystal": 2.13, "bulk": 1.85}}, "r²SCAN_sites": {"about": "The 12 most disturbed of the boundary's unlike sites, and then the bulk's.", "columns": ["element", "height_over_the_boundary_A", "in_each_repeat", "bonds", "shortest_bond_A", "mean_bond_A", "voronoi_volume_A3", "bader_charge_e"], "rows": [["Ta", 0.89, 2, 13, 2.69, 3.03, 17.6, -0.2], ["Ta", -0.66, 1, 12, 2.84, 2.94, 17.7, -0.13], ["Ta", -0.5, 2, 14, 2.61, 3.11, 18.3, -0.06], ["Ta", 0.91, 1, 15, 2.78, 3.13, 19.3, 0.31], ["Ta", -1.61, 1, 15, 2.7, 3.2, 20.4, 0.26], ["Ta", -1.25, 2, 15, 2.71, 3.19, 19.8, 0.04], ["Ta", -0.57, 1, 12, 2.67, 2.94, 17.6, -0.12], ["Ta", -1.94, 1, 12, 2.7, 2.92, 17.1, -0.23], ["Ta", -0.57, 2, 14, 2.85, 3.08, 19.1, 0.22], ["Ta", 0.89, 1, 16, 2.78, 3.28, 21.0, 0.21], ["Ta", 0.9, 2, 14, 2.86, 3.08, 19.1, 0.23], ["Ta", 1.87, 1, 15, 2.78, 3.23, 19.3, -0.18], ["Ta", "bulk", null, 14, 2.86, 3.05, 18.0, 0.0]]}, "r²SCAN_other_forms": [{"repeat_in_coincidence_cells": 2, "boundary_energy_J_m2": 1.364, "excess_volume_A3_per_A2": 0.23}, {"repeat_in_coincidence_cells": 2, "boundary_energy_J_m2": 1.39, "excess_volume_A3_per_A2": 0.19}], "r²SCAN_structure": {"about": "The relaxed bicrystal, in Cartesian Å. One boundary lies at z = 13.06, and the other at about 0.", "cell": [[9.347, 0.0, 0.0], [4.674, 10.836, 0.0], [0.0, 0.0, 26.116]], "atoms": ["Ta 4.67 0.90 0.88", "Ta 10.78 4.37 0.89", "Ta 7.91 4.37 0.89", "Ta 4.67 3.68 0.89", "Ta 7.07 7.60 0.90", "Ta 11.63 7.60 0.90", "Ta 9.35 1.65 0.91", "Ta 4.67 6.28 1.87", "Ta 7.08 10.50 1.90", "Ta 11.62 10.50 1.90", "Ta 4.67 9.08 2.20", "Ta 9.35 6.48 2.25", "Ta 2.40 2.37 2.49", "Ta 6.95 2.37 2.49", "Ta 9.35 9.15 2.82", "Ta 2.45 5.22 3.24", "Ta 6.90 5.22 3.24", "Ta 9.35 0.95 3.61", "Ta 4.67 1.06 3.63", "Ta 9.35 3.77 3.65", "Ta 11.71 7.93 3.82", "Ta 6.98 7.93 3.82", "Ta 4.67 3.82 4.21", "Ta 7.03 10.67 4.62", "Ta 11.67 10.67 4.62", "Ta 4.67 6.60 4.88", "Ta 9.35 6.61 4.95", "Ta 2.32 2.62 5.30", "Ta 7.03 2.62 5.30", "Ta 4.67 9.37 5.58", "Ta 9.35 9.36 5.66", "Ta 2.38 5.39 6.01", "Ta 6.97 5.39 6.01", "Ta 9.35 1.32 6.41", "Ta 4.67 1.36 6.41", "Ta 11.70 8.13 6.71", "Ta 6.99 8.13 6.71", "Ta 9.35 4.13 6.94", "Ta 4.67 4.12 7.08", "Ta 2.35 0.07 7.40", "Ta 7.00 0.07 7.40", "Ta 9.35 6.85 7.74", "Ta 4.67 6.90 7.89", "Ta 7.05 2.85 8.12", "Ta 2.30 2.85 8.12", "Ta 4.67 9.70 8.39", "Ta 9.35 9.61 8.43", "Ta 7.02 5.59 8.87", "Ta 11.67 5.59 8.87", "Ta 4.67 1.65 9.20", "Ta 6.94 8.27 9.59", "Ta 11.75 8.27 9.59", "Ta 9.35 1.56 9.77", "Ta 9.35 4.38 9.81", "Ta 4.67 4.42 9.82", "Ta 6.91 0.19 10.11", "Ta 2.44 0.19 10.11", "Ta 9.35 7.24 10.59", "Ta 6.90 2.98 10.93", "Ta 2.45 2.98 10.93", "Ta 4.67 9.74 11.11", "Ta 9.35 9.91 11.18", "Ta 4.67 7.06 11.45", "Ta 11.17 5.61 11.81", "Ta 7.52 5.61 11.81", "Ta 9.35 3.24 12.40", "Ta 4.67 4.45 12.48", "Ta 7.14 8.68 12.49", "Ta 11.56 8.68 12.49", "Ta 7.87 0.79 12.56", "Ta 1.48 0.79 12.56", "Ta 4.67 1.65 12.67", "Ta 9.35 9.94 13.93", "Ta 6.11 6.47 13.95", "Ta 3.24 6.47 13.95", "Ta 9.35 7.15 13.95", "Ta 6.95 3.24 13.96", "Ta 2.39 3.24 13.96", "Ta 4.67 9.19 13.97", "Ta 9.35 4.56 14.93", "Ta 6.95 0.34 14.96", "Ta 2.40 0.34 14.96", "Ta 9.35 1.76 15.26", "Ta 4.67 4.35 15.30", "Ta 11.62 8.47 15.55", "Ta 7.07 8.47 15.55", "Ta 4.67 1.68 15.88", "Ta 11.57 5.61 16.29", "Ta 7.12 5.61 16.29", "Ta 4.67 9.89 16.66", "Ta 9.35 9.78 16.69", "Ta 4.67 7.07 16.71", "Ta 2.31 2.91 16.88", "Ta 7.04 2.91 16.88", "Ta 9.35 7.02 17.27", "Ta 6.99 0.17 17.68", "Ta 2.36 0.17 17.68", "Ta 9.35 4.24 17.93", "Ta 4.67 4.23 18.01", "Ta 11.71 8.21 18.36", "Ta 6.99 8.21 18.36", "Ta 9.35 1.46 18.64", "Ta 4.67 1.48 18.72", "Ta 11.64 5.45 19.07", "Ta 7.06 5.45 19.07", "Ta 4.67 9.52 19.46", "Ta 9.35 9.47 19.47", "Ta 2.32 2.71 19.77", "Ta 7.03 2.71 19.77", "Ta 4.67 6.70 19.99", "Ta 9.35 6.72 20.13", "Ta 11.68 10.76 20.45", "Ta 7.02 10.76 20.45", "Ta 4.67 3.99 20.80", "Ta 9.35 3.94 20.94", "Ta 6.97 7.99 21.18", "Ta 11.72 7.99 21.18", "Ta 9.35 1.14 21.45", "Ta 4.67 1.22 21.49", "Ta 7.00 5.25 21.92", "Ta 2.35 5.25 21.92", "Ta 9.35 9.19 22.26", "Ta 7.08 2.56 22.64", "Ta 2.27 2.56 22.64", "Ta 4.67 9.27 22.83", "Ta 4.67 6.45 22.86", "Ta 9.35 6.42 22.87", "Ta 7.11 10.65 23.17", "Ta 11.58 10.65 23.17", "Ta 4.67 3.60 23.65", "Ta 7.12 7.85 23.99", "Ta 11.57 7.85 23.99", "Ta 9.35 1.10 24.17", "Ta 4.67 0.92 24.24", "Ta 9.35 3.77 24.51", "Ta 2.85 5.22 24.87", "Ta 6.50 5.22 24.87", "Ta 4.67 7.60 25.46", "Ta 9.35 6.39 25.54", "Ta 6.88 2.15 25.55", "Ta 2.46 2.15 25.55", "Ta 6.15 10.05 25.62", "Ta 12.54 10.05 25.62", "Ta 9.35 9.18 25.73"]}, "notes_on_the_results": {"doubts": ["Few or none of the search's random starts led straight to this form, so a lower one may well exist.", "A lower candidate was set aside, since its grains had distorted to their middles or its relaxation hadn't ended.", "The grains are distorted even in their middles (an atom's neighbours lie up to 0.19 Å from their places), so the two boundaries interact. ", "Its other forms may differ from it only in their grains' thickness.", "In r²SCAN the cleaved cell is spin-polarised."]}, "run_times": ["search for the boundary's low forms, on the learned potential NEP89 (in LAMMPS) and the learned potential PET-MAD, 4 runs: 750 to 1,006 s each on 16 vCPUs (AMD EPYC, Intel Xeon).", "r²SCAN relaxation of the bulk, in our DFT code (1 atoms): 16 s on 16 vCPUs (AMD EPYC).", "r²SCAN relaxation of one form of the boundary, with single points of it and of the perfect crystal, in our DFT code, 5 runs (142 to 152 atoms): 1,156 to 2,045 s each on 32 vCPUs (AMD EPYC 9755, Intel Xeon).", "r²SCAN relaxation of one form of the boundary, with single points of it and of the perfect crystal, in our DFT code, 5 runs (68 to 76 atoms): 471 to 1,881 s each on 16 vCPUs (AMD EPYC, AMD EPYC 9755, Intel Xeon, Intel Xeon 6975P-C).", "r²SCAN single points of the bicrystal and the perfect crystal, in our DFT code, 3 runs (144 to 152 atoms): 93 to 169 s each on one H100.", "search for the weakest cut, on the learned potential PET-MAD (144 atoms): 117 s on 16 vCPUs (AMD EPYC).", "r²SCAN relaxation and single point of the cleaved cell, in our DFT code, 3 runs (40 to 144 atoms): 220 to 424 s each on one H100.", "PBEsol relaxation of the bulk, in our DFT code (1 atoms): 15 s on 16 vCPUs (AMD EPYC).", "PBEsol single points of the bicrystal and the perfect crystal, in our DFT code (144 atoms): 78 s on one H100.", "PBEsol single point of the cleaved cell, in our DFT code (144 atoms): 71 s on one H100.", "RPBE relaxation of the bulk, in our DFT code (1 atoms): 19 s on 16 vCPUs (AMD EPYC).", "RPBE single points of the bicrystal and the perfect crystal, in our DFT code (144 atoms): 82 s on one H100.", "RPBE single point of the cleaved cell, in our DFT code (144 atoms): 71 s on one H100.", "search for the perfect crystal's weakest flat cut, on the learned potential PET-MAD (40 atoms): 47 s on 8 vCPUs (AMD EPYC)."]}